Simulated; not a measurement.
{"formula": "MnPt3", "space_group": "I4/mmm", "property": "Bader charges", "method": {"name": "r²SCAN, with Bader's analysis of the density", "program": "our DFT code", "known_error": "In our tests on over 100 crystals, our DFT code's and VASP's mean charges of an element differed by 0.01 e in the median, and by about 0.3 e at most, in perchlorates, where our DFT code's match a calculation with all the electrons."}, "notes": ["A Bader charge is not an oxidation state: in a salt it's usually smaller, and in an alloy it also counts how the atoms share the space.", "Our own script averages the atoms' charges, and gives any maximum of the density on a bond between two like atoms of a non-metal or metalloid to those atoms.", "Electrons between the atoms, as in an electride, count as an atom's unless the density has a maximum there.", "The values leave out spin–orbit coupling.", "The remaining notes are on the crystal's structure and ground state.", "r²SCAN can give a metal moments that are too large, or that the real one lacks, and can choose the wrong order."], "structure": {"cell": {"a": 3.908, "c": 7.868}, "sites": [["Mn", "2a", 0, 0, 0], ["Pt", "2b", 0, 0, 0.5], ["Pt", "4d", 0, 0.5, 0.25]], "relaxed_in": "r²SCAN", "starting_structure": "a calculated one from the Alexandria database"}, "values": {"mean_charges_e": {"Mn": 1.11, "Pt": -0.37}, "mean_basin_volumes_Å3": {"Mn": 9.7, "Pt": 16.8}}, "ground_state": {"method": "r²SCAN", "program": "our DFT code", "energy_above_hull_meV_per_atom": 78, "magnetic_order": "antiferromagnetic"}, "notes_on_the_results": {"notes": ["The remaining notes are on the crystal's structure and ground state.", "The crystal lies 78 meV per atom above another structure of this formula, a measured one (COD 1523341) in space group Pm-3m."]}, "run_times": {"this_property": ["Our DFT code, r²SCAN single point with Bader charges (8 atoms, 810 k-points, spin-polarised): 46 s on 4 vCPUs (AMD EPYC)."]}}